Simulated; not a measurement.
{"formula": "K3NaMg2Sn2", "space_group": "Pm", "property": "relaxed structure and formation energy", "method": {"name": "r²SCAN", "program": "dft", "known_error": "On alloys and other crystals with few anions or none in our tests, it missed measured formation enthalpies by 0.05 eV per atom and volumes by 1.5% on average. Its competing phases and elements may have used any of our builds. Put on one zero, their energies agreed within 0.13 meV per atom in nine of ten, but about one magnetic run in fifty ended in another state."}, "notes": ["A learned potential took the relaxation's first steps, and DFT finished it. No distortion of lower symmetry was looked for, except any that an order of spins or orbitals brings, so the crystal may be unstable against one.", "The values with spin–orbit coupling rest on a further run, with no atom moved. All the others leave it out.", "The hull is built from a list of measured and predicted phases of these elements, in the same method. Most of those were relaxed by a learned potential and then loosely by DFT, which in a few left the potential's cell as it was.", "A label such as K1 counts that element's sites, in the structure's order.", "The formation energy is relative to bcc K, bcc Na, hcp Mg and grey Sn.", "Our list of phases has no other structure of this formula, so none was compared."], "caution": "Some of these results are doubtful; see the notes after them.", "values": {"formation_energy_eV_per_atom": -0.218, "energy_above_hull_meV_per_atom": 38, "cohesive_energy_eV_per_atom": 1.91, "band_gap_eV": 0.26, "gap_is_direct": false, "least_direct_gap_eV": 0.52, "density_g_per_cm3": 2.38, "volume_Å3_per_atom": 37.21, "magnetic_order": "none", "formation_energy_with_spin_orbit_eV_per_atom": -0.22, "band_gap_with_spin_orbit_eV": 0.26, "least_direct_gap_with_spin_orbit_eV": 0.5, "dimensions_of_bonding": 3, "is_polar": true, "nearest_neighbours_Å": {"Mg–Sn": 2.78, "Na–Sn": 3.4, "K–Sn": 3.64}, "neighbours": {"K1": "4 Sn (1 at 3.65, 1 at 3.77 and 2 at 3.86 Å), 3 K (1 at 3.66 and 2 at 4.17 Å), 4 Mg (2 at 4.01 and 2 at 4.09 Å) and 2 Na at 4.06 Å", "K2": "4 Sn (1 at 3.64, 2 at 3.72 and 1 at 3.77 Å), 3 K (1 at 3.66 and 2 at 3.98 Å), 2 Na at 3.96 Å and 4 Mg (2 at 4.01 and 2 at 4.05 Å)", "K3": "4 Sn (1 at 3.73, 2 at 3.78 and 1 at 3.83 Å), 2 Na at 3.74 and 4.45 Å, 4 Mg (2 at 3.96 and 2 at 4.07 Å) and 4 K (2 at 3.98 and 2 at 4.17 Å)", "Na": "4 Sn (1 at 3.40, 2 at 3.74 and 1 at 4.09 Å), 6 K at 3.74 to 4.45 Å and 4 Mg (2 at 3.85 and 2 at 4.06 Å)", "Mg": "2 Sn at 2.78 Å (178° apart), 2 Mg at 3.17 Å, 2 Na at 3.85 and 4.06 Å and 6 K at 3.96 to 4.09 Å", "Sn1": "2 Mg at 2.78 Å (70° apart), 6 K at 3.64 to 3.78 Å and 2 Na at 3.74 Å", "Sn2": "2 Mg at 2.78 Å (70° apart), 1 Na at 3.40 Å and 6 K at 3.72 to 3.86 Å"}, "lowest_mixture_of_other_formulas": [{"formula": "K2MgSn", "space_group": "Cmcm", "share_of_atoms": 0.75, "formation_energy_eV_per_atom": -0.247, "structure_is_from": "OQMD"}, {"formula": "Na2MgSn", "space_group": "P6_3/mmc", "share_of_atoms": 0.25, "formation_energy_eV_per_atom": -0.284, "structure_is_from": "the Materials Project"}], "energy_above_that_mixture_meV_per_atom": 38}, "structure": {"cell": {"a": 6.901, "b": 6.348, "c": 6.935, "beta": 101.44}, "sites": [["K", "1a", 0, 0, 0], ["K", "1a", 0.3539, 0, 0.6706], ["K", "1b", 0.0771, 0.5, 0.3973], ["Na", "1b", 0.7026, 0.5, 0.7195], ["Mg", "2c", 0.5476, 0.2499, 0.2058], ["Sn", "1a", 0.8042, 0, 0.4708], ["Sn", "1b", 0.2997, 0.5, 0.9339]], "relaxed_in": "r²SCAN", "before_relaxation": {"source": "a calculated one from the Open Quantum Materials Database", "space_group": "Pm", "cell": {"a": 6.844, "b": 6.371, "c": 6.955, "beta": 101.74}, "sites": [["K", "1a", 0, 0, 0], ["K", "1a", 0.3601, 0, 0.6659], ["K", "1b", 0.0772, 0.5, 0.3885], ["Na", "1b", 0.7163, 0.5, 0.7249], ["Mg", "2c", 0.5445, 0.2503, 0.2005], ["Sn", "1a", 0.8089, 0, 0.4674], ["Sn", "1b", 0.2913, 0.5, 0.9237]]}}, "notes_on_the_results": {"notes": ["With a gap as narrow as this crystal's, r²SCAN can put the wrong valley lowest, as it does in Ge.", "No moments survive from a start with parallel spins.", "The band gap is indirect, from the zone-boundary point k = (0.5, 0, −0.5) to a point near k = (0.03, 0, 0.06). The least direct gap lies at Γ. Here k is in the reciprocal axes of the conventional cell.", "In r²SCAN, a gap as narrow as this crystal's is often half the real one, or less."]}, "run_times": {"relaxation_and_ground_state": ["The learned potential PET-MAD, first guess at the structure, which DFT may not use (8 atoms): 11 s on 4 vCPUs (AMD EPYC).", "r²SCAN single point, 4 runs (8 atoms, 36 k-points): from 11 s (light settings) to 68 s (spin-polarised) on 4 vCPUs (Intel Xeon), summing to 2.4 min.", "r²SCAN relaxation, 2 runs (8 atoms): 11 s (126 k-points, 3 steps) and 16 s (64 k-points, 6 steps) on 16 vCPUs.", "r²SCAN single point with band energies (8 atoms, 90 k-points, bands at 139 k-points): 16 s on 16 vCPUs (Intel Xeon).", "r²SCAN single point with band energies, 2 runs (8 atoms, 90 k-points, bands at 11 k-points): 21 to 51 s each on 4 vCPUs (Intel Xeon).", "r²SCAN+SOC single point with band energies (8 atoms, 36 k-points, bands at 15 k-points): 16 s on 16 vCPUs (Intel Xeon).", "Together these used 31 vCPU-minutes."]}}